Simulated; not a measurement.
{"formula": "Sc2Mo3O12", "space_group": "Pbcn", "property": "point defect", "of": {"defect": "Sc on Mo's site", "site": ["Mo", "8d", 0.1447, 0.3968, 0.3804]}, "method": {"name": "HSE06 supercell at one k-point, with the atoms held where r²SCAN left them after a search in PBEsol, and corrected for its size", "program": "VASP 6.6.1, with our DFT code for the band gap and the permittivities, and pydefect 0.10.1 for the correction", "known_error": "This sort of defect wasn't checked systematically, but donors' levels deeper than 0.1 eV were 0.3 eV from measured ones on average, and anion vacancies' 0.5 eV; it binds localised holes less deeply than our study in r²SCAN, by up to 2 eV in the widest gaps."}, "notes": ["Where Sc has a partly filled d or f shell, its levels are less sure, since its structures and spins come from semilocal functionals, and a hybrid too can misplace such a shell.", "In such a compound of Mo, HSE06's gap may be too wide as well as too narrow, and the levels' depths err with it.", "The remaining notes are on the crystal's structure and ground state.", "In a wide-gap oxide of Ti, V, Nb, Ta, Mo or W, the gap in r²SCAN is typically 0 to 15% below the measured edge of absorption, by our tests."], "caution": "Some of these results are doubtful; see the notes after them.", "values": {"host_band_gap_eV": 5.14, "stable_charges": [2, 0, -1, -3], "further_charges_may_be_stable": true, "transition_levels": [{"charges": "+2/0", "above_valence_band_eV": 2.18, "below_conduction_band_eV": 2.96}, {"charges": "0/-1", "above_valence_band_eV": 3.01, "below_conduction_band_eV": 2.13}, {"charges": "-1/-3", "above_valence_band_eV": 3.26, "below_conduction_band_eV": 1.88}]}, "structure": {"cell": {"a": 13.296, "b": 9.591, "c": 9.686}, "sites": [["Sc", "8d", 0.119, 0.2492, 0.0349], ["Mo", "4c", 0, 0.9753, 0.25], ["Mo", "8d", 0.1447, 0.3968, 0.3804], ["O", "8d", 0.0275, 0.3231, 0.4225], ["O", "8d", 0.0592, 0.13, 0.8749], ["O", "8d", 0.0909, 0.0824, 0.1706], ["O", "8d", 0.1402, 0.4216, 0.9074], ["O", "8d", 0.1709, 0.3638, 0.2049], ["O", "8d", 0.2386, 0.3226, 0.4859]], "relaxed_in": "r²SCAN", "starting_structure": "a calculated one from the Materials Project"}, "ground_state": {"method": "r²SCAN", "program": "our DFT code", "energy_above_hull_meV_per_atom": 0, "magnetic_order": "none"}, "notes_on_the_results": {"notes": ["Charges from +3 to −3 were calculated, in a supercell of 68 atoms whose images lie 9.6 Å apart. There, at one mean-value k-point, away from Γ, VASP relaxed 32 defect structures with PBEsol, and then, with r²SCAN, the best at each charge that the defect held. A relaxation stops, often at its first step in the second functional, once it is predicted to gain under 4 meV more in the first or 8 meV in the second, and that gain is counted. One that runs out of steps may have up to 50 meV left. The size correction (after Kumagai and Oba) uses a static permittivity of 8.4 to 9.1 by axis. Of two sites it is on the one that is lowest at a charge of −3, by 0.35 eV in PBEsol. Its other charges were started only there, and on another site its levels may differ.", "VASP then ran HSE06 on eight of the defect's structures and on the perfect cell, with the atoms held. Those are the states that were stable in r²SCAN or might become so, with any other spin that lay lowest in PBEsol but that neither of the two could hold, and the hybrid hasn't tested any other charge. The valence-band top is the perfect cell's highest level, moved by r²SCAN's step from its k-point to the true top, and the gap of 5.1 eV is HSE06's by our DFT code.", "As the Fermi level rises through the gap, the defect's charge goes from +2 to 0, then −1, then −3. (+2/0) lies 2.18 eV above the valence-band top and 2.96 eV below the conduction-band bottom. It takes more than one electron at once (negative U), and there the charge +1 lies 0.40 eV higher. (0/−1) lies 3.01 eV above the valence-band top and 2.13 eV below the conduction-band bottom. (−1/−3) lies 3.26 eV above the valence-band top and 1.88 eV below the conduction-band bottom. It takes more than one electron at once, but there the charge −2 lies 0.10 eV higher, so near that a negative U isn't shown.", "Counting from the valence-band top, the study from r²SCAN's energies, in the same gap, has (+3/+2) at 0.40 eV; (+2/0) at 2.15 eV; (0/−1) at 2.87 eV; (−1/−2) unsettled at 2.91 eV; (−2/−3) at 3.34 eV. That study's energy at a charge of −2 isn't plain r²SCAN's, whose self-interaction tends to spread a carrier. The trapped hole's energy is taken from its orbital, as calculated in the same structure without that carrier.", "At a charge of −3, it has 4 O at 1.97 Å, where Mo had 4 O at 1.76 Å. At a charge of −1, it has 4 O at 1.91 to 2.11 Å, where Mo had 4 O at 1.76 Å, and lies 1.2 Å off the site, and one O atom has moved 2.7 Å off its site, and two O have formed a bond of 1.54 Å. At a charge of 0, with one unpaired electron and 96% of the atoms' spin on two O, it has 5 O at 1.88 to 2.24 Å, where Mo had 4 O at 1.76 Å, and lies 1.4 Å off the site, and one O atom has moved 2.5 Å off its site, and two O have formed a bond of 1.36 Å. At a charge of +2, with one unpaired electron and 96% of the atoms' spin on three O, it has 2 O at 1.84 to 2.17 Å, where Mo had 4 O at 1.76 Å (of which 2 O are now 2.33 to 2.73 Å away), and lies 2.1 Å off the site, and one O atom has moved 2.3 Å off its site, and two O have formed a bond of 1.35 Å.", "At a charge of −1, HSE06 leaves a force of 1.2 eV/Å, net of any in the perfect cell, on an atom, so that state might gain up to some tenths of an eV by relaxing. With self-interaction taken out, the study in r²SCAN traps a hole 3.34 eV from the valence-band top, at a charge of −2. Methods can differ by half an eV or more on such a carrier, even on one structure.", "At a charge of +2 it has moved so far that it is really an interstitial beside a vacancy. This Sc has no valence electron left to give once the defect's charge is −3, so at −1 the further holes are on the host's atoms. Only the nearest neighbours are listed, so longer bonds may be left out."]}, "run_times": {"this_property": ["Our DFT code, r²SCAN single point (68 atoms, 8 k-points): 30 s on 4 vCPUs (Intel Xeon 6975P-C).", "Our DFT code, HSE06 single point with band energies (68 atoms, 4 k-points, bands at 4 k-points): 8.2 min on 32 vCPUs (AMD EPYC).", "Our DFT code, r²SCAN single point with band energies (68 atoms, 3×3×3 k-mesh, bands at 4 k-points): 43 s on 4 vCPUs (AMD EPYC 9R45).", "Our DFT code, r²SCAN DFPT Γ-point phonons, permittivity and Born charges with their ground state (68 atoms, 8 k-points, further k-points of its own for the field's response): 12 s on one H100 GPU.", "pydefect, finite-size charge corrections, 51 runs: 2 to 4 s each on 4 vCPUs (AMD EPYC), summing to 2.1 min.", "Its runs, timed or not, include those on the perfect crystal, and the semilocal search for the defect's structures."]}}